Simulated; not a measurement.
{"formula": "HfSi", "space_group": "Pnma", "property": "relaxed structure and ground state", "method": {"name": "vdW-DF3-opt2", "program": "VASP 6.6.1", "in_general": "The crystal is relaxed with density functional theory in VASP, a plane-wave PAW code, using vdW-DF3-opt2, a nonlocal van der Waals functional, with spin. DFT starts from a learned potential's guess (PET-MAD or PET-OMat) where that lies near the starting structure, and from the starting structure too where the guess goes far. A few collinear magnetic orders are tried wherever a moment survives, and the relaxation keeps the starting symmetry unless such an order lowers it. All this is at 0 K, for perfectly ordered crystals, without zero-point energy, spin–orbit coupling or a Hubbard U. VASP gives the energies, forces and stresses, and our own optimiser moves the atoms and the cell, with the stress corrected for the finite cutoff."}, "values": {"volume_Å3_per_atom": 16.93, "density_g_per_cm3": 10.13, "formation_energy_eV_per_atom": -0.814, "band_gap_eV": 0.0, "magnetic_order": "none"}, "structure": {"cell": {"a": 6.869, "b": 3.772, "c": 5.227}, "sites": [["Hf", "4c", 0.1753, 0.25, 0.126], ["Si", "4c", 0.0438, 0.25, 0.641]], "relaxed_in": "vdW-DF3-opt2", "starting_structure": "a measured one from the Crystallography Open Database", "before_relaxation": {"space_group": "Pnma", "cell": {"a": 6.889, "b": 3.772, "c": 5.223}, "sites": [["Hf", "4c", 0.178, 0.25, 0.124], ["Si", "4c", 0.04, 0.25, 0.63]]}}, "measured": ["Measured at an unlisted temperature: a = 6.889 Å, b = 3.772 Å and c = 5.223 Å (Russian Metallurgy, page 128, 1969; COD 1538648). The relaxed volume is 0.2% smaller. In the measured cell, the relaxed fractional coordinates put every atom within 0.07 Å of its measured place."], "notes_on_the_results": {"notes": ["Relaxed HfSi: space group Pnma, 8 atoms in the primitive cell, 16.93 Å³ per atom, 10.13 g/cm³", "Neighbours: Hf has 7 Si at 2.69 to 2.89 Å and 6 Hf (2 at 3.33 and 4 at 3.38 Å). Si has 2 Si at 2.47 Å and 7 Hf at 2.69 to 2.89 Å.", "Formation energy: −0.814 eV per atom, from hcp Hf (space group P6_3/mmc) and Si (space group Fd-3m).", "Magnetism: no moments. No lower state came from starting with parallel spins.", "Band gap (vdW-DF3-opt2): none, as the valence and conduction bands overlap, by at least 0.56 eV. The density of states at the Fermi level, averaged over about 0.1 eV, is 0.20 per eV per atom."]}, "run_times": {"this_calculation": ["VASP, vdW-DF3-opt2 single point, 4 runs (8 atoms): from 15 s (36 k-points, spin-polarised, light settings) to 74 s (168 k-points, spin-polarised, light settings) on 16 vCPUs, summing to 3.0 min.", "The learned potential PET-OMat, finite-difference Hessian to precondition DFT's relaxation, 2 runs (8 atoms): 8 s each on 4 vCPUs (Intel Xeon).", "VASP, vdW-DF3-opt2 relaxation, 2 runs (8 atoms): 1.8 min (360 k-points, 3 steps) and 2.3 min (144 k-points, 5 steps) on 16 vCPUs (AMD EPYC).", "VASP, vdW-DF3-opt2 single point with band energies (8 atoms, 336 k-points, bands at 758 k-points): 4.1 min on 16 vCPUs (AMD EPYC).", "Together these used 3.0 vCPU-hours."]}}